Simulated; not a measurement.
{"formula": "GaIrO4", "space_group": "P2_1/c", "property": "magnetic ground state among collinear orders", "method": {"name": "r²SCAN", "program": "The DFT code, and the DFT code for spin–orbit coupling, in r²SCAN's locally collinear form", "known_error": "On oxides and halides that come out as metals without a U in our tests, it told rightly whether a magnet has a net moment or is an antiferromagnet in 25 of 44, and gave moments to 32 of 38 that have no magnetic order. Its competing phases and elements may have used one too. Put on one zero, their energies agreed within 0.13 meV per atom in nine of ten, but about one magnetic run in fifty ended in another state."}, "notes": ["The moments are spins alone, and a site's is that within a sphere whose radius is about 0.4 of its atom's shortest bond. That holds only a third to three quarters of a 4d or 5d ion's spin.", "A label such as O1 counts that element's sites, in the structure's order.", "The values with spin–orbit coupling rest on a further run, with no atom moved and the spins started along c. All the others leave it out.", "Without a U, r²SCAN can turn an insulating oxide or halide with moments into a metal.", "The magnetic orders were compared without spin–orbit coupling, which is strong on Ir, and can change which is lowest.", "r²SCAN can give a metal moments that are too large, or that the real one lacks, and can choose the wrong order."], "caution": "Some of these results are doubtful; see the notes after them.", "values": {"magnetic_order": "antiferromagnetic", "kind_of_order_is_decided_in_this_method": true, "net_moment_μB_per_formula_unit": 0.0, "site_moments_μB": {"Ir": [0.5, -0.5], "O1": [0.13, -0.13]}, "with_spin_orbit": {"sizes_of_spin_moments_μB": {"Ir": 0.4}}, "without_it_on_the_same_k_points": {"sizes_of_spin_moments_μB": {"Ir": 0.51}}, "list_of_orders": [{"order": "the ground state's order (spins opposed in all of the Ir–Ir pairs at 3.52 Å, none at 4.51 Å, none at 5.41 Å and all at 5.45 Å)", "energy_meV_per_magnetic_atom": -32}, {"order": "spins opposed in all of the Ir–Ir pairs at 3.52 Å, none at 4.51 Å, none at 5.41 Å and none at 5.45 Å", "energy_meV_per_magnetic_atom": -25}, {"order": "spins opposed in all of the Ir–Ir pairs at 4.51 Å, all at 5.41 Å and all at 5.45 Å (0.3 μB on only half of the Ir)", "energy_meV_per_magnetic_atom": -6.3}, {"order": "spins opposed in half of the Ir–Ir pairs at 3.52 Å, none at 4.51 Å, all at 5.41 Å and all at 5.45 Å (0.2 μB on Ir)", "energy_meV_per_magnetic_atom": -4.8}, {"order": "no moments", "energy_meV_per_magnetic_atom": 0}]}, "structure": {"cell": {"a": 5.48, "b": 4.499, "c": 5.418, "beta": 111.61}, "sites": [["Ga", "2a", 0, 0, 0], ["Ir", "2d", 0.5, 0, 0.5], ["O", "4e", 0.1542, 0.1889, 0.346], ["O", "4e", 0.3511, 0.6998, 0.6557]], "relaxed_in": "r²SCAN", "starting_structure": "a calculated one from the Open Quantum Materials Database"}, "ground_state": {"method": "r²SCAN", "program": "The DFT code, and the DFT code for spin–orbit coupling, in r²SCAN's locally collinear form", "energy_above_hull_meV_per_atom": 0}, "notes_on_the_results": {"notes": ["By their coarse meshes of k-points, the list's energies can be several meV off.", "Spins are opposed in all of the Ir–Ir pairs at 3.52 Å and in none at 4.50 Å. The spins form alternating (1 0 −2) layers, 2.7 Å apart.", "This is the lowest state found from 12 collinear starts. The list's distances and energies, per Ir, are from rougher runs with fewer k-points, on the structure relaxed from parallel spins. With the two compared states relaxed and with the full k-points, this state lies 36 meV per Ir below the state without moments. The list leaves out further states, from −4.4 up.", "Spin–orbit coupling takes the ground state's density of states at the Fermi level from 0.09 to 0.12 per eV per atom. The states vary steeply with energy near the Fermi level, so their average can be far from the density at that level itself.", "By the formula's charges, its Ir has four 5d electrons, and in an octahedron spin–orbit coupling usually leaves such an ion with no moment (J = 0). So the real crystal may well have no moments on Ir, and no order of them. In our tests K₂OsBr₆ and Ba₂YIrO₆ kept their moments even with the coupling, though both are really non-magnetic (Warzanowski et al., doi:10.1103/PhysRevB.108.125120, 2023; and Hammerath et al., arXiv:1707.06027, 2017).", "The run with the coupling was started afresh, and also from larger moments. The starts ended within 0.1 meV per atom of each other, and the first is given. The spins' common axis was held where it started, and another may be lower in energy.", "With spin–orbit coupling, Ir's spin density can point many ways within each atom, and r²SCAN has no unique form for that. The run with it takes the locally collinear form, which follows the spin's direction at each point. The gap and Ir's spin can depend strongly on that choice, and on the code. The projected form, which is the DFT code's default and takes only the spin along one axis, tends to give narrower gaps, and the multicollinear form wider ones. None is known to be the most accurate.", "The integral of the spin density's size, whatever its direction, is 0.95 μB per formula unit with the coupling and 1.17 without it."]}}